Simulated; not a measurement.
{"formula": "ZrNb3Zn8", "space_group": "P3m1", "property": "magnetic ground state among collinear orders", "method": {"name": "r²SCAN", "program": "dft", "known_error": "On metals with no moment on V to Ni or in an f shell in our tests, it told rightly whether a magnet has a net moment or is an antiferromagnet in 4 of 7, gave moments to 7 of 18 that have no magnetic order, and made weak magnets' moments several times too large. Its competing phases and elements may have used any of our builds. Put on one zero, their energies agreed within 0.13 meV per atom in nine of ten, but about one magnetic run in fifty ended in another state."}, "notes": ["The moments are spins alone, and a site's is that within a sphere whose radius is about 0.4 of its atom's shortest bond.", "A label such as Nb1 counts that element's sites, in the structure's order.", "r²SCAN can give a metal moments that are too large, or that the real one lacks, and can choose the wrong order."], "caution": "Some of these results are doubtful; see the notes after them.", "structure": {"cell": {"a": 5.077, "c": 8.173}, "sites": [["Zr", "1a", 0, 0, 0], ["Nb", "1a", 0, 0, 0.3679], ["Nb", "1b", "1/3", "2/3", 0.5013], ["Nb", "1b", "1/3", "2/3", 0.8591], ["Zn", "1c", "2/3", "1/3", 0.4322], ["Zn", "1c", "2/3", "1/3", 0.9309], ["Zn", "3d", 0.4942, 0.5058, 0.1874], ["Zn", "3d", 0.8386, 0.1614, 0.6778]], "relaxed_in": "r²SCAN", "starting_structure": "a calculated one from the Alexandria database"}, "values": {"magnetic_order": "antiferromagnetic", "kind_of_order_is_decided_in_this_method": true, "net_moment_μB_per_formula_unit": 0.0, "site_moments_μB": {"Zr": [0.4, -0.4], "Nb1": [0.1, -0.1], "Nb2": [0.14, -0.14], "Nb3": [0.74, -0.74]}, "list_of_orders": [{"order": "the ground state's order", "energy_meV_per_magnetic_atom": -19.9}, {"order": "spins opposed in 1/3 of the Nb3–Zr pairs at 3.15 Å and 1/3 of the Nb1–Nb3 pairs at 4.96 Å", "energy_meV_per_magnetic_atom": -11.6}, {"order": "spins opposed in 1/3 of the Nb3–Zr pairs at 3.15 Å and 2/3 of the Nb1–Nb3 pairs at 4.96 Å", "energy_meV_per_magnetic_atom": -1.2}, {"order": "parallel spins", "energy_meV_per_magnetic_atom": 0}]}, "ground_state": {"method": "r²SCAN", "program": "dft", "energy_above_hull_meV_per_atom": 24}, "notes_on_the_results": {"notes": ["By their coarse meshes of k-points, the list's energies can be several meV off.", "Spins are parallel out to 5.97 Å, and opposed in all of the Nb3–Zr pairs at 7.61 Å and in none at 7.84 Å. The spins form (001) layers 1.1 to 7.0 Å apart, two up and two down.", "This is the lowest state found from eight collinear starts. The list's distances and energies, per magnetic atom, are from rougher runs with fewer k-points, on the structure relaxed from parallel spins. With the two compared states relaxed and with the full k-points, this state lies 19.5 meV per magnetic atom below parallel spins. The list leaves out the state without moments, which lies at +41. The atoms that count as magnetic here are all of the Zr and 1/3 of the Nb."]}}